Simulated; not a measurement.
{"formula": "Mg6CoIn2", "space_group": "P-62m", "property": "relaxed structure and formation energy", "method": {"name": "r²SCAN", "program": "dft", "known_error": "On magnetic metals in our tests, it missed measured formation enthalpies by 0.08 eV per atom and volumes by 2% on average. Its competing phases and elements may have used any of our builds. Put on one zero, their energies agreed within 0.13 meV per atom in nine of ten, but about one magnetic run in fifty ended in another state."}, "notes": ["A learned potential took the relaxation's first steps, and DFT finished it. No distortion of lower symmetry was looked for, except any that an order of spins or orbitals brings, so the crystal may be unstable against one.", "The hull is built from a list of measured and predicted phases of these elements, in the same method. Most of those were relaxed by a learned potential and then loosely by DFT, which in a few left the potential's cell as it was.", "In our tests the cohesive energies of 22 transition metals missed by 0.4 eV per atom on average, and a compound carries its elements' errors in proportion.", "The states at the Fermi level are averaged over about 0.1 eV.", "A label such as Mg1 counts that element's sites, in the structure's order.", "The formation energy is relative to hcp Mg, ferromagnetic fcc Co (lower in r²SCAN than its usual form) and tetragonal In.", "Our list of phases has no other structure of this formula, so none was compared.", "r²SCAN puts the magnetic metals Cr, Fe and Co too low in energy beside many of their compounds, so one that has been made can seem unstable, most of all where that element is among its competing phases. In our tests, the formation energies of CoSb, Co₂P, Zr₂Co, HfCo₂, FeGe, FeSi and Cr₃Si lay about 0.1 to 0.2 eV per atom above measured ones, but those of Pt's alloys with Cr or Fe (CrPt₃, FePt, FePt₃ and Fe₃Pt) lay about as far below.", "r²SCAN can give a metal moments that are too large, or that the real one lacks, and can choose the wrong order."], "values": {"formation_energy_eV_per_atom": -0.024, "energy_above_hull_meV_per_atom": 74, "cohesive_energy_eV_per_atom": 2.22, "band_gap_eV": 0.0, "states_at_fermi_level_per_eV_per_atom": 0.38, "unenhanced_sommerfeld_coefficient_mJ_per_K2_per_mol_of_atoms": 0.89, "density_g_per_cm3": 3.87, "volume_Å3_per_atom": 20.68, "magnetic_order": "antiferromagnetic", "kind_of_order_is_decided_in_this_method": true, "net_moment_μB_per_formula_unit": 0.0, "dimensions_of_bonding": 3, "is_polar": false, "nearest_neighbours_Å": {"Mg–Co": 2.64, "Mg–In": 3.07}, "neighbours": {"Mg1": "1 Co at 2.90 Å, 8 Mg (4 at 3.06, 2 at 3.28 and 2 at 3.54 Å) and 4 In at 3.08 Å", "Mg2": "2 Co at 2.64 Å (77° apart), 10 Mg at 3.06 to 3.57 Å and 2 In at 3.07 Å", "Co": "9 Mg (6 at 2.64 and 3 at 2.90 Å)", "In": "9 Mg (3 at 3.07 and 6 at 3.08 Å) and 2 In at 3.28 Å"}, "shortest_distances_of_other_pairs_Å": {"Co–Co": 3.28}, "lowest_mixture_of_other_formulas": [{"formula": "Mg3In", "space_group": "Pm-3m", "share_of_atoms": 0.889, "formation_energy_eV_per_atom": -0.111, "structure_is_from": "the Materials Project"}, {"formula": "Co", "share_of_atoms": 0.111}], "energy_above_that_mixture_meV_per_atom": 74}, "structure": {"cell": {"a": 8.095, "c": 3.281}, "sites": [["Mg", "3f", 0.3577, 0, 0], ["Mg", "3g", 0.7451, 0, 0.5], ["Co", "1a", 0, 0, 0], ["In", "2d", "1/3", "2/3", 0.5]], "relaxed_in": "r²SCAN", "before_relaxation": {"source": "a guess, made by putting other elements into a known structure and scaling its cell", "space_group": "P-62m", "cell": {"a": 8.091, "c": 3.267}, "sites": [["Mg", "3f", 0.3503, 0, 0], ["Mg", "3g", 0.7418, 0, 0.5], ["Co", "1a", 0, 0, 0], ["In", "2d", "1/3", "2/3", 0.5]]}}, "run_times": {"relaxation_and_ground_state": ["The learned potential PET-OMat, first guess at the structure, which DFT may not use (9 atoms): 11 s on 4 vCPUs (AMD EPYC).", "r²SCAN single point, 8 runs (9 atoms): from 10 s (275 k-points, light settings) to 44 s (540 k-points, spin-polarised) on 4 vCPUs (AMD EPYC), summing to 3.0 min.", "r²SCAN single point, 8 runs (spin-polarised): from 8 s (18 atoms, 150 k-points, light settings) to 80 s (36 atoms, 144 k-points, light settings) on 16 vCPUs (AMD EPYC), summing to 4.4 min.", "r²SCAN relaxation, 4 runs (spin-polarised): from 18 s (9 atoms, 275 k-points, 5 steps) to 72 s (18 atoms, 240 k-points, 4 steps) on 16 vCPUs (AMD EPYC), summing to 2.9 min.", "r²SCAN single point with band energies (18 atoms, 240 k-points, bands at 115 k-points, spin-polarised): 2.8 min on 16 vCPUs (Intel Xeon).", "Together these used 2.9 vCPU-hours."]}}